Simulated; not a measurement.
{"formula": "CsNiPuS3", "space_group": "Cmcm", "property": "refractive index and optical absorption", "method": {"name": "r²SCAN+rVV10 by independent particles, moved to HSE06's gap, without excitons, local fields, phonons or spin–orbit coupling", "program": "dft"}, "notes": ["HSE06 can open a false gap in a magnetic chalcogenide, pnictide or intermetallic compound of V, Cr, Fe, Co or Ni that is really a metal, or make a real gap far too wide: in one of our tests three times the measured one.", "Coordinates of k are in the reciprocal axes of the conventional cell.", "The remaining notes are on the crystal's structure and ground state.", "A partly filled 5f shell has several states in r²SCAN, and a calculation can end in one that is up to 0.1 eV per atom above the lowest, with another gap and another ranking of the magnetic orders.", "r²SCAN puts the filled 5f levels of plutonium too high and the empty ones too low, so the real gap may be much wider than r²SCAN's.", "r²SCAN+rVV10 can choose the wrong magnetic order, or give one to a crystal that really has none."], "caution": "Some of these results are doubtful; see the notes after them.", "structure": {"cell": {"a": 3.964, "b": 14.974, "c": 10.331}, "sites": [["Cs", "4c", 0, 0.2631, 0.25], ["Ni", "4c", 0, 0.5367, 0.25], ["Pu", "4a", 0, 0, 0], ["S", "4c", 0, 0.956, 0.25], ["S", "8f", 0, 0.3848, 0.563]], "relaxed_in": "r²SCAN+rVV10", "starting_structure": "a calculated one from the Open Quantum Materials Database"}, "values": {"refractive_index_at_589_nm": null, "onset_of_direct_absorption_at_1_per_μm_eV": null}, "ground_state": {"method": "r²SCAN+rVV10", "program": "dft", "energy_above_hull_meV_per_atom": 0, "magnetic_order": "ferrimagnetic", "kind_of_order_is_decided_in_this_method": false}, "notes_on_the_results": {"notes": ["The unshifted direct gap is under 0.15 eV. The dipoles grow as one over that gap, and a shift doesn't shrink them, so the absorption near the edge can be far too high. So none of the figures in these notes is given as a value.", "Optical spectrum by independent particles, in the DFT code with r²SCAN+rVV10, without excitons, local fields, phonons or spin–orbit coupling. Every transition is moved up by 0.71 eV, which makes the least direct gap 0.80 eV, as in HSE06. The band gap in HSE06 is 0.61 eV, and without phonons nothing is absorbed between the two.", "The transition across r²SCAN+rVV10's least direct gap, at the zone-boundary point k = (0, 1, 0), is weak: its Kane energy 2|p|²/m is 0.07 eV, as a mean over polarisations (0.22 along a, 0.00 along b and 0.00 along c). The first one at that point whose mean Kane energy is 1 eV or more lies 1.98 eV higher.", "Averaged over polarisations, absorption reaches 1 per μm (10⁴ cm⁻¹) at 0.92 eV, which is 0.31 eV above the band gap of 0.61 eV, and 10 per μm at 1.13 eV. At 589 nm (2.10 eV) it is 31 per μm.", "Some polarisation reaches 1 per μm at 0.91 eV, and at 1.30 eV all of them do, a spread of 0.40 eV. By axis, it is first reached at 1.05 eV along a, 1.30 eV along b and 0.91 eV along c.", "Up to 8 eV, the mean ε₂, smoothed by 0.1 eV, has peaks of 9.8 at 1.3 eV and 5.7 at 4.8 eV.", "With the ions held, the mean permittivity is 9.95 in the static limit, for a long-wave index of 3.15 and a birefringence of 1.395. At 589 nm the mean refractive index is 2.16 (2.43 along a, 2.34 along b and 2.06 along c), with a birefringence of 0.377. That photon's energy lies above the direct gap, so the index there is the real part of a complex one, and can change fast with the wavelength. The mean index doesn't rise from 656 nm to 486, where it is 2.39 and 1.91, so it has no Abbe number.", "Sunlight (AM1.5G) offers 61.8 mA/cm² above the band gap of 0.61 eV, of which a film 500 nm thick on a mirror, with no reflection at its front, absorbs 51.8 by direct transitions. With only the radiative loss of a perfect absorber with that gap, the film's efficiency would be 16.1%.", "The shift exceeds the gap that it corrects, so the strength of the absorption near the edge is uncertain. In a magnet one shift for all transitions is crude, and those within an ion's own shell, which colour many such crystals, are missing. With Pu, spin–orbit coupling could lower the edge by anything from almost nothing to about 1.2 eV, and no value from this spectrum is corrected for that. If p, d or f levels of Pu form a band edge, spin–orbit coupling mixes them, which can brighten a weak or forbidden transition, though not one that parity forbids, and can shrink the spread between polarisations. r²SCAN+rVV10 misplaces the f levels of Pu, so the transitions from or to them are unreliable.", "The remaining notes are on the crystal's structure and ground state.", "The ground state's moments on plutonium are the spins alone, without the orbital moments that spin–orbit coupling brings. The real moments on plutonium, and their order, may be quite different, or they may vanish.", "The magnetic order is undecided, since the lowest states are too close to rank with confidence."], "on_the_method": {"known_error": "Our tests don't cover a spectrum that fails its checks."}}, "run_times": {"this_property": ["HSE06 single point with band energies, 4 runs (12 atoms, 24 k-points, spin-polarised): from 5.9 min (bands at 4 k-points) to 14 min (bands at 11 k-points) on 16 vCPUs, summing to 42 min.", "PBEsol+U single point, 4 runs (12 atoms, 10 k-points, spin-polarised): 12 s to 1.8 min each on 4 vCPUs (Intel Xeon), summing to 4.2 min.", "PBEsol+U search for the lowest filling of the orbitals (12 atoms, 10 k-points, spin-polarised, light settings): 4.8 min on 4 vCPUs (Intel Xeon).", "HSE06 single point with band energies, with its SCF unconverged, 2 runs (12 atoms, 24 k-points, bands at 4 k-points, spin-polarised): 97 s to 2.6 min each on 16 vCPUs (Intel Xeon).", "r²SCAN+rVV10 single point with independent-particle optics, 2 runs (12 atoms, 320 k-points, spin-polarised): 65 s (1 k-point for the optics, 50 empty bands) and 8.2 min (90 empty bands, k·p interpolation between the k-points) on 16 vCPUs (AMD EPYC).", "Together these used 15 vCPU-hours."]}}